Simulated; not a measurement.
{"formula": "C16H12FIO2S", "space_group": "P-1", "property": "spin–orbit splittings at the band edges", "method": {"name": "r²SCAN with spin–orbit coupling", "program": "dft", "known_error": "In our tests on 11 semiconductors with no atom heavier than tellurium, r²SCAN's split-off energies were typically 5% under the measured ones (in Carrier and Wei, arXiv:cond-mat/0403409), while its gaps are usually too narrow, and its spin splittings have had only one test against measurement (Sakano et al., arXiv:1205.3005)."}, "notes": ["The bands, and so the gap, were made self-consistent with spin–orbit coupling, with no atom moved.", "The crystal has an inversion, which with time reversal keeps every level twofold, so no band's spins are split.", "Coordinates of k are in the reciprocal axes of the conventional cell.", "The remaining notes are on the crystal's structure and ground state.", "In a crystal of molecules, the gap in r²SCAN+rVV10 was typically 35 to 45% narrower than by G₀W₀ in our tests."], "values": {"r²SCAN_gap_without_the_coupling_eV": 3.52, "r²SCAN_gap_with_the_coupling_eV": 3.51, "valence_top_at": "zone-boundary point k = (0, 0.5, 0)", "conduction_bottom_at": "zone-boundary point k = (0, 0.5, 0)", "valence_spin_splitting_meV": 0, "valence_spin_splitting_coefficient_α_eV_Å": 0, "conduction_spin_splitting_meV": 0, "conduction_spin_splitting_coefficient_α_eV_Å": 0}, "structure": {"cell": {"a": 8.855, "b": 9.167, "c": 10.116, "alpha": 70.74, "beta": 79.7, "gamma": 70.01}, "sites": [["C", "2i", 0.0319, 0.0504, 0.1813], ["C", "2i", 0.0882, 0.1836, 0.3506], ["C", "2i", 0.1017, 0.0588, 0.2994], ["C", "2i", 0.1105, 0.4813, 0.2034], ["C", "2i", 0.1483, 0.5742, 0.269], ["C", "2i", 0.1781, 0.4714, 0.0701], ["C", "2i", 0.1878, 0.1185, 0.4673], ["C", "2i", 0.2225, 0.1807, 0.5633], ["C", "2i", 0.258, 0.658, 0.2005], ["C", "2i", 0.2569, 0.954, 0.4763], ["C", "2i", 0.2854, 0.5574, 0.0001], ["C", "2i", 0.3222, 0.6489, 0.0674], ["C", "2i", 0.327, 0.0703, 0.6632], ["C", "2i", 0.3642, 0.8429, 0.5739], ["C", "2i", 0.3978, 0.9067, 0.669], ["C", "2i", 0.4402, 0.6698, 0.575], ["H", "2i", 0.0205, 0.0492, 0.7848], ["H", "2i", 0.0613, 0.836, 0.8597], ["H", "2i", 0.095, 0.5799, 0.373], ["H", "2i", 0.1248, 0.0297, 0.0963], ["H", "2i", 0.1473, 0.398, 0.0204], ["H", "2i", 0.1711, 0.3071, 0.5604], ["H", "2i", 0.2928, 0.7292, 0.2494], ["H", "2i", 0.3383, 0.5546, 0.8955], ["H", "2i", 0.3506, 0.6148, 0.5696], ["H", "2i", 0.4808, 0.827, 0.7482], ["H", "2i", 0.5052, 0.5996, 0.6689], ["H", "2i", 0.4728, 0.3395, 0.5158], ["O", "2i", 0.1118, 0.5584, 0.5874], ["O", "2i", 0.2046, 0.9184, 0.3742], ["S", "2i", 0.0395, 0.6182, 0.7123], ["I", "2i", 0.3814, 0.1503, 0.817], ["F", "2i", 0.4254, 0.7341, -0.0001]], "relaxed_in": "r²SCAN+rVV10", "starting_structure": "a measured one from the Crystallography Open Database"}, "ground_state": {"method": "r²SCAN+rVV10", "program": "dft", "energy_above_hull_meV_per_atom": 249, "magnetic_order": "none"}, "notes_on_the_results": {"notes": ["Without the coupling, neither edge is a threefold level that lies clear of the other bands, so no split-off energy is given."]}, "run_times": {"this_property": ["r²SCAN single point, 2 runs (66 atoms): 17 s (18 k-points) and 30 s (60 k-points) on 16 vCPUs (Intel Xeon).", "r²SCAN single point with band energies, 2 runs (66 atoms, 18 k-points): 9 s (bands at 14 k-points) and 53 s (bands at 68 k-points) on 16 vCPUs.", "r²SCAN+SOC single point with band energies (66 atoms, 18 k-points, with a search for the band edges over many further k-points): 65 s on 16 vCPUs (Intel Xeon).", "Together these used 46 vCPU-minutes."]}}